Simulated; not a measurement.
{"formula": "Zn2P2S6", "space_group": "C2/m", "property": "relaxed structure and ground state", "method": {"name": "r²SCANh", "program": "dft", "in_general": "The crystal is relaxed with density functional theory in a plane-wave PAW code, using r²SCANh, a hybrid of r²SCAN with a tenth of exact exchange, with spin. DFT starts from a learned potential's guess (PET-MAD or PET-OMat) where that lies near the starting structure, and from the starting structure too where the guess goes far. A few collinear magnetic orders are tried wherever a moment survives, and the relaxation keeps the starting symmetry unless such an order lowers it. All this is at 0 K, for perfectly ordered crystals, without zero-point energy, spin–orbit coupling, a Hubbard U or long-range dispersion forces. Here r²SCAN relaxes each crystal first and searches its magnetic orders. r²SCANh then relaxes it again on a coarser k-mesh, and its energy is corrected to the usual mesh by the change that r²SCAN shows between the two. That leaves an error of about 2 meV per atom in an insulator, and up to 20 in a metal. Where both functionals give a crystal no moments and a gap of over 0.15 eV, and r²SCAN shows that the coarser mesh displaces its structure, that is corrected in the same way."}, "notes": ["Its formula, as written here, counts as 2 formula units."], "structure": {"cell": {"a": 5.968, "b": 10.339, "c": 7.008, "beta": 106.37}, "sites": [["Zn", "4g", 0, 0.1671, 0], ["P", "4i", 0.4457, 0, 0.8374], ["S", "4i", 0.2499, 0, 0.2372], ["S", "8j", 0.2434, 0.3356, 0.2372]], "relaxed_in": "r²SCANh", "starting_structure": "a calculated one from the Materials Project", "before_relaxation": {"space_group": "C2/m", "cell": {"a": 6.011, "b": 10.41, "c": 7.493, "beta": 105.37}, "sites": [["Zn", "4g", 0, 0.167, 0], ["P", "4i", 0.4493, 0, 0.847], ["S", "4i", 0.245, 0, 0.2236], ["S", "8j", 0.2384, 0.3355, 0.2238]]}}, "values": {"volume_Å3_per_atom": 20.75, "density_g_per_cm3": 3.08, "formation_energy_eV_per_atom": -0.55, "band_gap_eV": 3.17, "least_direct_gap_eV": 3.59, "magnetic_order": "none"}, "notes_on_the_results": {"notes": ["Relaxed Zn₂P₂S₆ (its formula unit is taken as ZnPS₃): space group C2/m, 10 atoms in the primitive cell, 20.75 Å³ per atom, 3.08 g/cm³", "Neighbours: Zn has 6 S at 2.56 Å [ZnS₆ octahedron, angles 85 to 95°]. P has 3 S at 2.03 Å and 1 P at 2.19 Å. S1 has 1 P at 2.03 Å and 2 Zn at 2.56 Å. S2 has 1 P at 2.03 Å and 2 Zn at 2.56 Å. The shortest Zn–Zn distance is 3.44 Å.", "The strongest bonds, judged by their lengths, form layers, and the shortest contact between those is S–S at 4.04 Å.", "Formation energy: −0.550 eV per atom, from hcp Zn (space group P6_3/mmc), black P (space group Cmce; measured enthalpies usually start from red P or else from white P, which lies higher) and orthorhombic S₈ (space group Fddd).", "Magnetism: no moments.", "r²SCAN had relaxed the crystal to 20.78 Å³ per atom.", "Band gap (r²SCANh): 3.17 eV, indirect, from a point near k = (0.33, 1, −0.4) to Γ. The least direct gap is 3.59 eV, at a point near k = (0.28, 1, −0.33). On this structure r²SCAN's gap is 2.51 eV, and its least direct gap is 2.92 eV. Here k is in the reciprocal axes of the conventional cell."]}, "run_times": {"this_calculation": ["r²SCAN single point, 3 runs (10 atoms): from 5 s (30 k-points) to 11 s (200 k-points) on 4 vCPUs (AMD EPYC), summing to 23 s.", "r²SCAN relaxation (10 atoms, 48 k-points, 9 steps): 12 s on 4 vCPUs (AMD EPYC).", "r²SCAN relaxation (10 atoms, 200 k-points, 2 steps): 6 s on 16 vCPUs (AMD EPYC).", "r²SCANh relaxation (10 atoms, 30 k-points, 6 steps): 20 s on 16 vCPUs (AMD EPYC).", "r²SCAN single point with band energies, 4 runs (10 atoms, 48 k-points): from 4 s (bands at 7 k-points) to 10 s (bands at 98 k-points) on 4 vCPUs (AMD EPYC), summing to 24 s.", "r²SCANh single point with band energies (10 atoms, 48 k-points, bands at 6 k-points): 12 s on 16 vCPUs (AMD EPYC).", "Together these used 14 vCPU-minutes."]}}